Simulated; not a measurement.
{"series": "Loss of OtBu from Ta(OtBu)3Z (Z doubly bound) as a radical, in the gas", "what_changes": "the ligand Z, which stays", "about": "These values are gathered from the members' own records, and the series may have further members that aren't given here. A pair of members is compared in the methods that have both. The methods disagree on it if two put it in opposite orders, each by more than any stated margin, and it's otherwise too close to tell if one is within that margin. Signs are counted likewise. A percentage is null where the mean size is within the margin. Agreement between methods doesn't show that they're right.", "quantities": [{"quantity": "the reaction's enthalpy at 298 K, in kJ/mol", "methods_and_checks": ["Single points, in Gaussian bases, on PBE0-D3(BJ) structures, with shared vibrational and spin–orbit terms. CCSD(T) is in a triple-zeta basis, with MP2's correction to quadruple zeta. A member may never have been made. The check that follows covers only the members that are marked as within it. On 30 measured transition metals' bond enthalpies (nearly all to F, Cl or methyl, and none of them to Zr or Hf), ωB97M-V is off by a mean of 18 kJ/mol (4.8%), and passes the marks that were set beforehand."], "members": [{"member": "Ta(NEt)(OtBu)3 (Z = NEt, ethylimido)", "ωB97M-V": 487.4, "PBE0-D3(BJ)": 473.7, "r²SCAN-D4": 471.4, "ωB97M(2)": 494.1}, {"member": "Ta(NtBu)(OtBu)3 (Z = NtBu, tert-butylimido)", "ωB97M-V": 487.6, "PBE0-D3(BJ)": 473.5, "r²SCAN-D4": 470.6, "ωB97M(2)": 492.9}], "agreement": {"margin": 4.0, "all methods": {"on_each_member's_sign": {"agree": 2, "disagree": 0}, "on_each_pair's_order": {"agree": 0, "disagree": 0, "too_close_to_tell": 1}}, "PBE0-D3(BJ) against ωB97M-V": {"on_each_member's_sign": {"agree": 2, "disagree": 0}, "on_each_pair's_order": {"agree": 0, "disagree": 0, "too_close_to_tell": 1}, "mean_difference": -13.9, "mean_absolute_difference_as_percent_of_the_mean_size": 2.9, "mean_absolute_difference_in_changes_between_members_as_percent_of_their_mean_size": null}, "r²SCAN-D4 against ωB97M-V": {"on_each_member's_sign": {"agree": 2, "disagree": 0}, "on_each_pair's_order": {"agree": 0, "disagree": 0, "too_close_to_tell": 1}, "mean_difference": -16.5, "mean_absolute_difference_as_percent_of_the_mean_size": 3.4, "mean_absolute_difference_in_changes_between_members_as_percent_of_their_mean_size": null}, "ωB97M(2) against ωB97M-V": {"on_each_member's_sign": {"agree": 2, "disagree": 0}, "on_each_pair's_order": {"agree": 0, "disagree": 0, "too_close_to_tell": 1}, "mean_difference": 6.0, "mean_absolute_difference_as_percent_of_the_mean_size": 1.2, "mean_absolute_difference_in_changes_between_members_as_percent_of_their_mean_size": null}}}, {"quantity": "the length of the bond that breaks, in Å", "methods_and_checks": ["Relaxed in PBE0-D3(BJ), in the DFT code. On 33 measured gas-phase bond lengths, PBE0-D3(BJ) is off by a mean of 0.009 Å (0.5%), and passes the marks that were set beforehand."], "members": [{"member": "Ta(NEt)(OtBu)3 (Z = NEt, ethylimido)", "PBE0-D3(BJ)": 1.895}, {"member": "Ta(NtBu)(OtBu)3 (Z = NtBu, tert-butylimido)", "PBE0-D3(BJ)": 1.893}]}]}